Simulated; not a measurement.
{"title": "A matched pair for the selective deposition of P-doped Si: PCl₃, with no inhibitor, on bare Si and on HfO₂", "precursor": "PCl₃ [phosphorus trichloride]", "series": ["Selective deposition: each precursor, with no inhibitor, on two surfaces. The first is bare Si(100), with buckled dimers (p(2×2)), and the second is amorphous HfO₂ with 6.7 OH per nm²", "Selective deposition: PCl₃ [phosphorus trichloride], with no inhibitor, on two surfaces. The first is bare Si(100), with buckled dimers (p(2×2)), and the second is each member in turn"], "method": "Plane-wave PAW DFT, on periodic slabs. Learned potentials quenched any glass and proposed the poses and paths, and r²SCAN+rVV10 refined the lowest, so it gives the structures, bond lengths and charges. The other functionals' energies are single points on those structures, with hybrids only where the slab has a gap. A lower pose or path may exist, and only a few sorts of first reaction were searched.", "known_errors": "Such calculations failed our test of whether they predict a measured selectivity. A kinetic rule, which we fixed beforehand, turned their energies into a call of growth on one surface, on the other, or with no selectivity. It was right for 22 of 50 published cases (44%), where always saying “no selectivity” is right for 25. Of the 25 selective cases it got 6 and had 3 backwards, and it called 9 of the other 25 selective. Where all the functionals agreed it was right for 19 of 38. On 24 further cases it got 11, as does that same guess. This tests the slabs, the energies and that rule together, and says nothing of any one energy's accuracy. The simpler comparisons of rates that are given here weren't tested themselves, and neither they nor the methods' agreement should be read as a forecast of whether or where a film grows. Each surface is one small, ideal patch, which is taken to stay as it is. A rate is that of the most reactive site that was found, however scarce, so a face with few such sites can seem as reactive as one with many. Steps, grain boundaries, dirt, later reactions, the precursor's decomposition in the gas and the growth of nuclei are left out, so a ratio of first steps' rates isn't a film's selectivity. This method's transition states missed our check against measurements: r²SCAN+rVV10 put 18 of 19, mostly of small molecules on silicon and metals, lower against the gas than experiments do, and was off by 0.38 eV on average (76% of their mean size, or 3.7 decades in a rate at 250 °C), and rev-vdW-DF2 by 0.30 eV (59%). A second check judged r²SCAN+rVV10's mean errors by pass marks that we fixed beforehand. Its measurements are mostly of small molecules, and its desorptions mostly of weakly bound ones, near 200 K. The 55 free-energy barriers to desorption from metals were 22% off, mostly too high, which passes, but is no better than guessing one value for all (rev-vdW-DF2 was 30% off, mostly too low, and misses). Without Au and Ag r²SCAN+rVV10's error is 32%, which would miss. The 31 on bare oxides and graphite were 18% off, which passes (rev-vdW-DF2 was 29% off, and misses). The 20 prefactors of desorption were 1.5 decades off, mostly too high, which only just passes, but is no better than guessing one value for all. The 16 free-energy barriers to a first reaction on metals were 26% off, mostly too low, which misses (rev-vdW-DF2 was 26% off, mostly too low, and misses). The 14 free-energy barriers to a layer's decomposition on metals were 51% off, mostly too high, which misses, and is no better than guessing one value for all (rev-vdW-DF2 was 50% off, and misses). The worst was four times too high, in a perfect layer that left its fragments no free site, and 3 more layers gave no value. The 10 chances that a precursor reacts at a collision were 4.2 decades off, too high in 8, which misses, and is no better than guessing one value for all (rev-vdW-DF2 was 4.0 decades off, too high in 8, and misses). About half of those references are our estimates from the dose that saturates a face, whereas the calculation is for its best site. The 12 chances that H₂ or CH₄ reacts at a collision with a metal were 1.6 decades off, too high in 12, which passes (rev-vdW-DF2 was 1.0 decades off, too high in 10, and passes). The 43 full layers' densities were 27% off, which misses. On metals the outcome was right for 42 of 43 molecules that react on heating, and 18 of 27 that leave whole, which misses. Another 5 of its slowest cases hadn't ended. No rate was checked for a precursor of Mo, Ru or Hf, on a native oxide, or for any precursor on a layer.", "definitions": "Energies are electronic ones, in eV, with no zero-point term. A binding energy, a top and a reaction energy count from the surface and the molecule apart, and are negative where they lie lower. A reaction's top is its highest saddle, or what stands in for one, and its products may lie higher still. Its barrier is that top above the whole molecule's bound state, as it's given. No barrier was searched between that state and the gas or a path's start, so the desorption barrier is taken as the binding's size. A reaction's values are those of the site where its path was followed, and its product may lie lower at another. A table of the fastest reaction's rates takes each method's own fastest at each temperature. A star marks what is bound to the surface, and ·H a molecule or ligand that has taken up a hydrogen.", "rates": {"about": "Rates are by transition-state theory, from each named method's energies on r²SCAN+rVV10's structures, with a value for each temperature. The spread is the range of the methods' logarithms. rev-vdW-DF2 and optB88-vdW are close kin, so their agreement shows little. Gases are ideal, with their translation, rigid rotation, symmetry number and spin. Calculated vibrations are r²SCAN+rVV10's harmonic ones, of the whole molecule and of the surface's light atoms that it engages. A small imaginary one counts as real, and any under 50 cm⁻¹ is raised to that. Estimated vibrations come from a rule of ours, which turns a gas's rigid motions into soft vibrations and is fitted to calculated ones, so their prefactors are only typical ones. On 919 calculated states, most of them outside that fit, it misses the free energy's thermal part by 12% on average (about 13-fold in a rate at 280 °C), and by far more with bulky ligands, so it's shifted to match a like calculated state where there is one. Every site is taken to cover 0.2 nm², to match the calculated one, to ignore its neighbours and to trap each molecule that strikes it while it's empty. Desorption follows from that by detailed balance. “At once” marks a constant over kT/h, about 10¹³ s⁻¹, where this theory fails and no spread is given. A reaction's rate is how fast an unreacted site is converted for good, if that were its only reaction. A product can fall back until its by-product leaves, or until a further step uses it up, which is assumed to take a second. Only the time that a site spends unreacted is counted, so a rate can exceed that step's. A reaction with no barrier, whose product lies below the bound molecule, is taken straight from the gas, with no wait as that molecule, so its rate is an upper limit. The rate includes the wait for a molecule, so it can't exceed the collisions, and methods that all reach that limit may still differ on the barrier. Tunnelling, other conformers and a weakly bound molecule's free gliding are left out, so the spread isn't the whole error. These are single steps on an ideal face, and not rates of growth.", "celsius": [400, 500, 600], "pressures_Pa": {"precursor": 10}}, "surfaces": {"bare Si": {"is": "bare Si(100), with buckled dimers (p(2×2))", "note": "The p(2×2) buckling stands in for the real face's closely related c(4×2).", "slab's_band_edges_from_the_vacuum_eV": {"r²SCAN+rVV10": {"highest_filled": -5.35, "lowest_empty": -4.9}, "HSE06-D3(BJ)": {"highest_filled": -5.51, "lowest_empty": -4.7}}}, "HfO₂": {"is": "amorphous HfO₂ with 6.7 OH per nm²", "note": "This is one patch of 1.2 nm² of one glass, whose sites differ from each other and from other patches'.", "slab's_band_edges_from_the_vacuum_eV": {"r²SCAN+rVV10": {"highest_filled": -5.69, "lowest_empty": -1.4}, "HSE06-D3(BJ)": {"highest_filled": -6.39, "lowest_empty": -1.07}}}}, "precursor_on_the_clean_surfaces": {"bare Si": {"cell": "1.18 nm², 72 atoms before the gas, 2×2 k-points and 510 eV", "whole_molecule": {"held_by": "1 bond between its P and the face's Si", "shortest_distances_Å": {"its P to the face's Si": 2.3}, "binding_energy_eV": {"r²SCAN+rVV10": -1.09, "rev-vdW-DF2": -0.92, "optB88-vdW": -0.97, "HSE06-D3(BJ)": -1.28, "spread": "0.36 eV (33%)"}, "vibrations": "calculated", "desorption": {"log10_prefactor_per_second_at_500_C": 16.4, "log10_rate_constant_per_second": {"r²SCAN+rVV10": [9.5, 10.4, 11.1], "rev-vdW-DF2": [10.8, 11.5, 12.1], "optB88-vdW": [10.4, 11.2, 11.8], "HSE06-D3(BJ)": [8.1, 9.2, 10.0], "spread": [2.7, 2.3, 2.1]}}}, "fastest_reaction_by_r²SCAN+rVV10_at_500_C": {"equation": "PCl₃ → PCl₂* + Cl*", "doubts": ["Some of these results are doubtful; see the notes after them."], "sort": "scission of its P–Cl bond", "reaction_energy_eV": {"r²SCAN+rVV10": -3.23, "rev-vdW-DF2": -2.98, "optB88-vdW": -3.13, "HSE06-D3(BJ)": -3.4, "spread": "0.42 eV (13%)"}, "vibrations": "calculated", "notes_on_the_results": {"doubts": ["No barrier was found on the path to its product, so its rate is an upper limit."]}}, "log10_rate_of_the_fastest_reaction_per_site_per_second": {"r²SCAN+rVV10": [4.2, 4.2, 4.2], "rev-vdW-DF2": [4.2, 4.2, 3.9], "optB88-vdW": [4.2, 4.2, 4.1], "HSE06-D3(BJ)": [4.2, 4.2, 4.2], "spread": [0.0, 0.0, 0.3]}, "other_reactions": [{"equation": "PCl₃ → PCl* + Cl* + Cl*", "r²SCAN+rVV10": {"reaction_energy_eV": -3.91}, "notes_on_the_results": {"doubts": ["No path was found."]}}]}, "HfO₂": {"cell": "1.19 nm², 105 atoms before the gas, 1×1 k-points and 540 eV", "whole_molecule": {"held_by": "no bond or hydrogen bond, going by distances", "shortest_distances_Å": {"its Cl to the face's Hf": 3.19}, "its_most_stretched_bond": "P–Cl, by 3%", "bader_charge_of_the_bound_molecule_e": -0.04, "binding_energy_eV": {"r²SCAN+rVV10": -0.79, "rev-vdW-DF2": -0.68, "optB88-vdW": -0.87, "HSE06-D3(BJ)": -0.97, "ωB97M-V": -0.87, "spread": "0.29 eV (37%)"}, "vibrations": "calculated", "desorption": {"log10_prefactor_per_second_at_500_C": 15.9, "log10_rate_constant_per_second": {"r²SCAN+rVV10": [11.2, 11.8, 12.2], "rev-vdW-DF2": [12.0, 12.5, 12.9], "optB88-vdW": [10.6, 11.3, 11.8], "HSE06-D3(BJ)": [9.9, 10.7, 11.3], "ωB97M-V": [10.6, 11.3, 11.8], "spread": [2.1, 1.8, 1.6]}}}, "fastest_reaction_by_r²SCAN+rVV10_at_500_C": {"equation": "O–H* + PCl₃ → O–PCl₂* + HCl", "sort": "exchange of its Cl with the face's O–H", "lengths_at_its_top_Å": {"O–H, parting": 0.97, "P–Cl, parting": 2.3, "H–Cl, forming": 3.11, "P–O, forming": 1.81}, "barrier_eV": {"r²SCAN+rVV10": 0.49, "rev-vdW-DF2": 0.46, "optB88-vdW": 0.55, "HSE06-D3(BJ)": 0.68, "ωB97M-V": 0.72, "spread": "0.26 eV (53%)"}, "top_eV": {"r²SCAN+rVV10": -0.3, "rev-vdW-DF2": -0.22, "optB88-vdW": -0.32, "HSE06-D3(BJ)": -0.29, "ωB97M-V": -0.16, "spread": "0.16 eV (53%)"}, "reaction_energy_with_the_by_product_in_the_gas_eV": {"r²SCAN+rVV10": -0.39, "rev-vdW-DF2": -0.28, "optB88-vdW": -0.34, "HSE06-D3(BJ)": -0.44, "ωB97M-V": -0.34, "spread": "0.16 eV (41%)"}, "the_same_with_the_product_settled_to_a_lower_form_which_the_rates_do_not_use_eV": {"r²SCAN+rVV10": -0.96, "rev-vdW-DF2": -0.86, "optB88-vdW": -0.96, "HSE06-D3(BJ)": -1.05, "ωB97M-V": -1.01, "spread": "0.19 eV (20%)"}, "vibrations": "calculated and estimated", "log10_prefactor_per_second_at_500_C": 10.8}, "log10_rate_of_the_fastest_reaction_per_site_per_second": {"r²SCAN+rVV10": [1.6, 0.3, 0.2], "rev-vdW-DF2": [0.0, -0.2, -0.3], "optB88-vdW": [0.7, 0.5, 0.3], "HSE06-D3(BJ)": [2.4, 1.1, 0.1], "ωB97M-V": [1.2, 0.3, -0.7], "spread": [2.4, 1.3, 1.0]}, "other_reactions": [{"equation": "PCl₃ → PCl₂* + Cl*", "doubts": ["Some of these results are doubtful; see the notes after them."], "r²SCAN+rVV10": {"top_eV": -0.47, "reaction_energy_eV": -2.09}, "notes_on_the_results": {"doubts": ["At 500 °C its product mostly falls back.", "Its top has no imaginary vibration among the atoms that were moved, so it's very flat, or needs more of the face to move."]}}]}}, "comparison": {"about": "These are calculated steps on ideal slabs, and no forecast of whether or where a film grows, even where the methods agree. A rule that we built on such steps called 22 of 50 published cases of selective deposition rightly (44%), where always saying “no selectivity” gets 25. What follows comes from the same states as the rates above. The precursor's uptake is how often an empty site gains it for at least a second. Where the bound molecule stays that long, every collision is assumed to count, less any that a calculated saddle before that state turns back. Otherwise it's the collisions times the chance of its likeliest reaction that leaves its central atom there. It has a range where a product can fall back or carry that atom off, or where the whole molecule, if it ignored its neighbours, would fill most sites but leaves within a second, as the further step that uses that state up takes a second or no time. Where r²SCAN+rVV10 has a by-product leave within that second, its calculated exit is the further step, and gives no range.", "log10_of_the_precursor's_uptake_on_bare Si_over_that_on_HfO₂": {"r²SCAN+rVV10": [2.6, "2.8 to 3.9", 4.0], "rev-vdW-DF2": [4.3, 4.4, 4.2], "optB88-vdW": ["2.3 to 3.5", "2.7 to 3.7", 3.9], "HSE06-D3(BJ)": [1.9, 3.1, "2.6 to 4.1"], "spread": [2.4, 1.7, 1.6]}, "at_500_C": "By r²SCAN+rVV10, on bare Si the precursor is taken up by reacting (PCl₃ → PCl₂* + Cl*), at about 10^4 s⁻¹. On bare Si DFT didn't search for a barrier on the way to that path's start, so the rate may be too high. On HfO₂ the precursor is taken up by reacting (O–H* + PCl₃ → O–PCl₂* + HCl), at about 10^0 s⁻¹, or at about 10^1 s⁻¹ if the product of another path (PCl₃ → PCl₂* + Cl*), which can fall back, is used up at once. Its calculated uptake is at least tenfold faster on bare Si by all 4 methods. It's over 1 s⁻¹ on both by r²SCAN+rVV10, optB88-vdW and HSE06-D3(BJ)."}, "run_times": {"about": "Measured hours of all the calculations that this pair draws on, most of which other records share. A card is a GPU.", "programs": ["dft", "dft", "PET-MAD-S 1.6.0", "simple-dftd3 1.7"], "r²SCAN+rVV10": {"core_hours": 109.69}, "rev-vdW-DF2": {"core_hours": 4.4}, "optB88-vdW": {"core_hours": 4.6}, "HSE06-D3(BJ)": {"core_hours": 31.97, "card_hours": 0.01}, "ωB97M-V": {"core_hours": 75.84, "card_hours": 0.01}, "searches, and other runs": {"core_hours": 76.63, "card_hours": 0.12}}}